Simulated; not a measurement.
{"formula": "ZnSb2O4", "space_group": "P4_2/mbc", "property": "point defect", "of": {"defect": "Zn vacancy"}, "method": {"name": "HSE06 supercell at one k-point, with the atoms held where r²SCAN left them after a search in PBEsol, and corrected for its size", "program": "VASP 6.6.1, with our DFT code for the band gap and the permittivities, and pydefect 0.10.1 for the correction", "known_error": "This sort of defect wasn't checked systematically, but donors' levels deeper than 0.1 eV were 0.3 eV from measured ones on average, and anion vacancies' 0.5 eV; it binds localised holes less deeply than our study in r²SCAN, by up to 2 eV in the widest gaps."}, "notes": ["Charges from +4 to −2 were calculated, in a supercell of 56 atoms whose images lie 10.4 Å apart. There, at one mean-value k-point, away from Γ, VASP relaxed 34 defect structures with PBEsol, and then, with r²SCAN, the best at each charge that the defect held. A relaxation stops, often at its first step in the second functional, once it is predicted to gain under 4 meV more in the first or 8 meV in the second, and that gain is counted. One that runs out of steps may have up to 50 meV left. The size correction (after Kumagai and Oba) uses a static permittivity of 10.3 to 11.8 by axis.", "Only the nearest neighbours are listed, so longer bonds may be left out.", "The remaining notes are on the crystal's structure and ground state.", "The gap in r²SCAN is typically 20 to 30% too narrow, by our tests."], "caution": "Some of these results are doubtful; see the notes after them.", "values": {"host_band_gap_eV": 3.63, "stable_charges": null, "transition_levels": [{"charges": "+2/-1", "above_valence_band_eV": 0.9, "below_conduction_band_eV": 2.73}, {"charges": "-1/-2", "above_valence_band_eV": 0.93, "below_conduction_band_eV": 2.7}]}, "structure": {"cell": {"a": 8.559, "c": 5.949}, "sites": [["Zn", "4d", 0, 0.5, 0.25], ["Sb", "8h", 0.1633, 0.1782, 0], ["O", "8g", 0.1806, 0.6806, 0.25], ["O", "8h", 0.138, 0.4043, 0]], "relaxed_in": "r²SCAN", "starting_structure": "a measured one from the Crystallography Open Database"}, "ground_state": {"method": "r²SCAN", "program": "our DFT code", "energy_above_hull_meV_per_atom": 0, "magnetic_order": "none"}, "notes_on_the_results": {"notes": ["VASP then ran HSE06 on five of the defect's structures and on the perfect cell, with the atoms held. Those are the states that were stable in r²SCAN or might become so, and the hybrid hasn't tested any other charge. The valence-band top is the perfect cell's highest level, moved by r²SCAN's step from its k-point to the true top, and the gap of 3.6 eV is HSE06's by our DFT code. These values leave out spin–orbit coupling, which hardly changes the ground state's gap.", "A hybrid can put a charge's structures and spins in another order than r²SCAN does, and tends to favour bonds between anions. So any other one that r²SCAN had relaxed was to be repeated too, if by r²SCAN's differences of energy it would come within 0.2 eV of being stable in HSE06, within 0.5 eV at a charge that HSE06 hadn't yet run, or within 0.8 eV where it has more such bonds than r²SCAN's choice. One such state at a charge of +3 was left out, since r²SCAN holds its carriers only loosely. It may be stable all the same. No other came so near.", "The level (+2/−1) lies 0.90 eV above the valence-band top and 2.73 eV below the conduction-band bottom. It takes more than one electron at once (negative U), and there the charge +1 lies 0.97 eV higher and 0 lies 0.52 eV higher. (−1/−2) lies 0.93 eV above the valence-band top and 2.70 eV below the conduction-band bottom.", "At a charge of −2, its 6 nearest O (at first 2.07 to 2.19 Å away) move by up to 0.4 Å outwards. At a charge of −1, with one unpaired electron and 70% of the atoms' spin on two O and one Sb, its 6 nearest O (at first 2.07 to 2.19 Å away) move by up to 0.4 Å outwards. At a charge of +2, one O atom nearby moves 2.9 Å, into the empty site, and then has 1 O at 1.45 Å, while 2 other O atoms move 1.7 Å.", "With self-interaction taken out, the study in r²SCAN traps a hole 1.17 eV from the valence-band top, at a charge of −1. Methods can differ by half an eV or more on such a carrier, even on one structure.", "Where this defect's charge is +2 or +1, an atom has left its site, or a carrier lies some way off, so the defect has no clear centre. The size correction's point charge is then put at whichever of several places, among the defect's parts, makes the correction largest. One point charge describes so extended a defect only roughly, so those energies and their levels are less sure.", "At a charge of +4, +3, +2 and 0 at least one starting structure didn't settle, or rearranged the whole cell, and is left out. At a charge of 0 or above, the vacancy's holes can bond the anions around it in many ways. So further starting structures brought those anions together, or moved one towards the empty site. The most promising new structures, if any, were also relaxed in r²SCAN, and count where it finds them clearly lower. A still lower one isn't ruled out.", "HSE06 often makes so wide a gap too narrow, by a few tenths of an eV or, in the widest, by over 2 eV, so levels may lie further from one edge or both than is given, and one just inside the true gap may be missed.", "Separate calculations, on this crystal or similar ones, suggest that, at a charge of +2, +1, 0, −1 or −2, the vacancy may have a lower structure than this search found. So the values that this is estimated to change most aren't given, and others may be off by some tenths of an eV. The other values and notes are for the structures that were found, which may persist behind a barrier that wasn't calculated.", "The remaining notes are on the crystal's structure and ground state.", "Learned potentials relaxed some other structures of this formula and put them higher, and DFT didn't calculate them, so one may still be lower."]}, "run_times": {"this_property": ["Our DFT code, r²SCAN single point (28 atoms, 24 k-points): 15 s on 4 vCPUs (AMD EPYC).", "Our DFT code, HSE06 single point with band energies (28 atoms, 16 k-points, bands at 2 k-points): 1.8 min on 16 vCPUs (AMD EPYC).", "Our DFT code, r²SCAN single point with band energies (28 atoms, 54 k-points, bands at 4 k-points): 21 s on 4 vCPUs (AMD EPYC).", "Our DFT code, r²SCAN DFPT Γ-point phonons, permittivity and Born charges with their ground state (28 atoms, 24 k-points, further k-points of its own for the field's response): 74 s on 16 vCPUs (AMD EPYC).", "pydefect, finite-size charge corrections, 45 runs: 2 to 4 s each on 4 vCPUs (AMD EPYC), summing to 1.7 min.", "Its runs, timed or not, include those on the perfect crystal, and the semilocal search for the defect's structures."]}}